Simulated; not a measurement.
{"subject": "A step of wet etching: the Si–N bond of Si(NH₂)₃–N(SiH₃)₂, attacked in water by HF with H₃O⁺, with 3 further water molecules", "context": "The cluster is a free molecule that stands for one site of silicon nitride, with no lattice to hold it. The etchant is met in acidified HF. Clusters and etchants are crossed systematically, so this needn't be a workable etch, and one step's rate isn't a film's etch rate.", "cluster_smiles": "N[Si:1](N)(N)[N:2]([SiH3])[SiH3]", "etchant_smiles": "[FH:3].[OH3+]", "numbered_atoms": "1 is the centre, 2 leaves it, and 3 or an atom like it attacks. Protons on N, O, S and halogens are free to move, so the names are of the starting forms.", "total_charge": 1, "method": {"search": "A learned potential (OrbMol-v2), with a correction for the solvent that we fitted to DFT, searched at random for the complexes, intermediates and saddles, with protons passing directly or by way of the other molecules. It kept only paths on which the named etchant breaks the named bond, though a water may bind the centre too, and which leave the cluster's other bonds whole. So an attack by another of the molecules, on another bond or on a capping group may be faster. Most of that search ran on a quicker network that we taught to copy the potential, which then refined the lowest. All structures are closed shells, so no path by way of radicals, or of the solid's own electrons and holes, was searched.", "structures_and_vibrations": "B3LYP-D4 in PySCF, in a C-PCM continuum of water with SMD's radii (but at least 2 Å for metals), then converged the lowest candidates, followed each saddle downhill to both its ends by relaxations in short steps, and gave the vibrations, by differences of its forces. Its basis is def2-SVP on H to F, and def2-TZVP on heavier atoms without the main groups' f functions, with diffuse functions on N, chalcogens and halogens. Every structure, vibration and energy here is from DFT or beyond. ", "energies": "Final energies are single points by PySCF, in the def2-TZVPD basis with density fitting, in SMD's continuum of water at 25 °C, with SMD18's radii for Br and I and at least 2 Å for each metal. Elements past Kr have def2's scalar-relativistic core potentials, and there is no other relativity, no spin–orbit coupling and no counterpoise correction. The second continuum is C-PCM, with 1.2 times the van der Waals radii (1.32 Å for H, and at least 2.4 Å for metals) and no surface tensions. The values in a vacuum are on the same structures. There most ions with two or more negative charges don't bind their last electrons, which only the basis holds in. CCSD(T) is a composite estimate of its basis limit in a vacuum, with ωB97M-V's solvation energy added: Hartree–Fock in quadruple zeta, MP2's correlation extrapolated from triple and quadruple zeta (both by PySCF), and Psi4's DLPNO-CCSD(T) less its local MP2 in triple zeta, with its normal cut-offs, but for a tight one on pairs and looser ones on triples. The bases are jun-cc-pV(n+d)Z for H, B to F and Al to Cl, cc-pwCVnZ for the d block, and aug-cc-pwCVnZ less its highest diffuse shell for the heavier p block, with core potentials from Cu on. The d block's outer cores and the heavier p block's d shells are correlated, and other cores are frozen. On 14 small reactions of ours, the local approximation was 0.014 eV (0.6% of their mean size) from canonical CCSD(T) on average, and at most 0.04 eV (3%), and bound every complex a little too weakly.", "charges_and_bond_orders": "Charges, Wiberg's bond orders (both in intrinsic atomic orbitals) and frontier levels are ωB97M-V's in SMD. Atoms are numbered by their lines in that point's own structure, and angles are in degrees.", "free_energies": "A free energy adds to each method's energy the zero-point and thermal terms of a rigid rotor and harmonic oscillator, with Grimme's free-rotor entropy for soft modes, at 1 mol/L. Each state is the lowest arrangement that was found for it, with no symmetry number or entropy of conformers, so values are for one bond. Changes of conformer and of hydrogen bonds, the moves of protons away from an intermediate's centre or within the reactants' and products' complexes, and a metal's uptake of water are all taken to be fast.", "barriers_and_rates": "The barrier is the largest rise in free energy along the path, from the separate reactants, their complex, or any intermediate that is reached before that rise's top. B3LYP-D4, with estimated thermal terms, judges which minima off the path are so reached. But where such a minimum seemed deep enough to raise the barrier, and its way in lay within about 30 kJ/mol of that top, ωB97M-V at 25 °C settles it for all methods. Every method's barrier is along the path that is lowest by ωB97M-V, which needn't be its own lowest. Rates are Eyring's, with no tunnelling or recrossing. The continuum is that of pure water at 25 °C at every temperature, which is a rough stand-in for a hot or concentrated bath, and its own entropy is counted in the energy. Bringing molecules together costs a gas's entropy here, so a barrier from the separate reactants probably grows too fast with temperature, by roughly 15 kJ/mol in 100 K, and these rates give no reliable activation energy."}, "known_errors": "These calculations missed their check against measurements, in every method. On 31 measured rates of molecules in water, ωB97M-V's barriers are 13 kJ/mol (17%) off on average, which is over a hundredfold in rate. It orders 49 of 53 clearly different pairs of molecules' rates rightly, but its differences are about as far off as the measured ones are large. Against 19 etch rates of Si, Ge and their compounds, each taken as one site's barrier, it's 27 kJ/mol (30%) off, and orders only 16 of 21 clear pairs rightly, so it doesn't predict selectivities. Its 22 activation energies are 30 kJ/mol (51%) too low on average. No molecule tested an oxidation, fluoride's attack on Si, or any bond of Si or Ge but Si–O, and nothing tested HfO₂, ZrO₂, a low-k film or any III–V compound but AlN. For Si–N bonds, ωB97M-V's barriers are 38 kJ/mol (40%) too low on average against six etch rates of silicon nitride, and they wrongly make it faster than silica in dilute HF. In our own tests, three new searches in place of the one, with an earlier and less thorough way of following them up, moved 102 barriers by 4 kJ/mol (6%) on average, 13 of them by over 10, and by at most 26. Converging and vibrating the structures again in a triple-zeta basis on every atom moved 21 smaller cases' barriers by 1.2 kJ/mol (1.4%) on average, and by at most 4. The forces leave out the grid's response. Adding it, on a finer grid, moved 34 structures' free energies by 0.3 kJ/mol on average (0.4% of a typical barrier), and by at most 3.", "separate_reactants": {"about": "The zero of every level is the cluster alone at 1 mol/L, and the etchant together with its waters at 1 mol/L, each in the continuum. That leaves out the coming together of HF and H₃O⁺ from a dilute bath, whose free energy is +21 kJ/mol by ωB97M-V at 1 mol/L, from three waters round each.", "cluster": {"centre": "Si2", "centre's_charge": 1.73, "centre's_neighbours": [{"atoms": "Si2–N5", "group": "N(Si)(Si), which leaves", "length_ang": 1.753, "bond_order": 0.69, "charge": -1.33, "hydrogen_bonds_accepted": 0}, {"atoms": "Si2–N1", "group": "NH₂", "length_ang": 1.714, "bond_order": 0.82, "charge": -1.05, "hydrogen_bonds_accepted": 0, "angle_from_the_leaving_atom": 118}, {"atoms": "Si2–N3", "group": "NH₂", "length_ang": 1.719, "bond_order": 0.8, "charge": -1.04, "hydrogen_bonds_accepted": 0, "angle_from_the_leaving_atom": 104}, {"atoms": "Si2–N4", "group": "NH₂", "length_ang": 1.718, "bond_order": 0.8, "charge": -1.04, "hydrogen_bonds_accepted": 0, "angle_from_the_leaving_atom": 104}], "highest_filled_eV": -9.353, "lowest_empty_eV": 0.843}, "etchant_with_its_waters": {"molecules": "HF + H₃O⁺ + 3 H₂O", "highest_filled_eV": -12.274, "imaginary_modes_counted_as_real_per_cm": ["30i"]}}, "mechanism": "associative: the centre takes a new group, and the bond breaks afterwards", "lowest_path_found": [{"point": "the reactants' complex", "molecules": "Si₃H₁₄N₄²⁺ + F⁻ + 4 H₂O", "free_energy_at_25_C_kJ_per_mol": {"ωB97M-V": -22.5, "PBE0-D3(BJ)": -31.7, "r²SCAN-D4": -26.6, "LC-ωPBE-D3(BJ)": -29.6, "CCSD(T)": -20.3, "ωB97M-V in C-PCM": -25.5}, "energy_without_thermal_terms_by_ωB97M-V_kJ_per_mol": -95.8, "centre": "Si2", "centre's_charge": 1.79, "centre's_neighbours": [{"atoms": "Si2–N5", "group": "N(Si)(Si), which leaves", "length_ang": 1.691, "bond_order": 0.86, "charge": -1.32, "hydrogen_bonds_accepted": 0}, {"atoms": "Si2–N1", "group": "NH₂", "length_ang": 1.673, "bond_order": 0.92, "charge": -1.03, "hydrogen_bonds_accepted": 0, "angle_from_the_leaving_atom": 113}, {"atoms": "Si2–N3", "group": "NH₃", "length_ang": 1.811, "bond_order": 0.61, "charge": -0.81, "hydrogen_bonds_accepted": 0, "angle_from_the_leaving_atom": 110}, {"atoms": "Si2–N4", "group": "NH₃", "length_ang": 1.797, "bond_order": 0.63, "charge": -0.83, "hydrogen_bonds_accepted": 0, "angle_from_the_leaving_atom": 113}]}, {"point": "saddle 1", "what": "Between the two ends of its descents, Si2–O12 forms.", "unstable_mode_per_cm": "40i", "that_mode_mostly_changes": ["Si2–O12"], "free_energy_at_25_C_kJ_per_mol": {"ωB97M-V": -21.7, "PBE0-D3(BJ)": -22.2, "r²SCAN-D4": -19.3, "LC-ωPBE-D3(BJ)": -26.6, "CCSD(T)": -19.6, "ωB97M-V in C-PCM": -24.9}, "energy_without_thermal_terms_by_ωB97M-V_kJ_per_mol": -87.7, "centre": "Si2", "centre's_charge": 1.77, "centre's_neighbours": [{"atoms": "Si2–N5", "group": "N(Si)(Si), which leaves", "length_ang": 1.689, "bond_order": 0.86, "charge": -1.31, "hydrogen_bonds_accepted": 0}, {"atoms": "Si2–N1", "group": "NH₃", "length_ang": 1.802, "bond_order": 0.62, "charge": -0.81, "hydrogen_bonds_accepted": 0, "angle_from_the_leaving_atom": 111}, {"atoms": "Si2–N3", "group": "NH₃", "length_ang": 1.818, "bond_order": 0.6, "charge": -0.8, "hydrogen_bonds_accepted": 0, "angle_from_the_leaving_atom": 112}, {"atoms": "Si2–N4", "group": "NH₂", "length_ang": 1.672, "bond_order": 0.92, "charge": -1.02, "hydrogen_bonds_accepted": 0, "angle_from_the_leaving_atom": 113}, {"atoms": "Si2–O12", "group": "OH₂", "length_ang": 3.158, "bond_order": 0.03, "charge": -0.82, "hydrogen_bonds_accepted": 0, "angle_from_the_leaving_atom": 85}]}, {"point": "intermediate 1", "what": "an adduct", "molecules": "Si₃H₁₆N₄O²⁺ + F⁻ + 3 H₂O", "free_energy_at_25_C_kJ_per_mol": {"ωB97M-V": -39.2, "PBE0-D3(BJ)": -40.8, "r²SCAN-D4": -41.7, "LC-ωPBE-D3(BJ)": -48.4, "CCSD(T)": -36.2, "ωB97M-V in C-PCM": -39.9}, "energy_without_thermal_terms_by_ωB97M-V_kJ_per_mol": -121.2, "centre": "Si2", "centre's_charge": 1.72, "centre's_neighbours": [{"atoms": "Si2–N5", "group": "N(Si)(Si), which leaves", "length_ang": 1.731, "bond_order": 0.74, "charge": -1.33, "hydrogen_bonds_accepted": 0}, {"atoms": "Si2–N1", "group": "NH₃", "length_ang": 1.859, "bond_order": 0.57, "charge": -0.79, "hydrogen_bonds_accepted": 0, "angle_from_the_leaving_atom": 113}, {"atoms": "Si2–N3", "group": "NH₃", "length_ang": 1.952, "bond_order": 0.47, "charge": -0.77, "hydrogen_bonds_accepted": 0, "angle_from_the_leaving_atom": 96}, {"atoms": "Si2–N4", "group": "NH₂", "length_ang": 1.694, "bond_order": 0.9, "charge": -1.0, "hydrogen_bonds_accepted": 0, "angle_from_the_leaving_atom": 122}, {"atoms": "Si2–O12", "group": "OH₂", "length_ang": 1.868, "bond_order": 0.43, "charge": -0.72, "hydrogen_bonds_accepted": 0, "angle_from_the_leaving_atom": 94}]}, {"point": "saddle 2", "what": "Between the two ends of its descents, H27 moves from O12 to O10 and H32 moves from O10 to F8.", "unstable_mode_per_cm": "639i", "that_mode_mostly_changes": ["O12–H27", "O10–H27"], "free_energy_at_25_C_kJ_per_mol": {"ωB97M-V": -40.5, "PBE0-D3(BJ)": -42.6, "r²SCAN-D4": -47.4, "LC-ωPBE-D3(BJ)": -49.6, "CCSD(T)": -36.2, "ωB97M-V in C-PCM": -42.7}, "energy_without_thermal_terms_by_ωB97M-V_kJ_per_mol": -116.4, "note": "By ωB97M-V, with the thermal terms, it lies under a neighbouring minimum, and so is no barrier from that side.", "centre": "Si2", "centre's_charge": 1.71, "centre's_neighbours": [{"atoms": "Si2–N5", "group": "N(Si)(Si), which leaves", "length_ang": 1.738, "bond_order": 0.74, "charge": -1.33, "hydrogen_bonds_accepted": 0}, {"atoms": "Si2–N1", "group": "NH₃", "length_ang": 1.881, "bond_order": 0.54, "charge": -0.78, "hydrogen_bonds_accepted": 0, "angle_from_the_leaving_atom": 111}, {"atoms": "Si2–N3", "group": "NH₃", "length_ang": 1.981, "bond_order": 0.45, "charge": -0.77, "hydrogen_bonds_accepted": 0, "angle_from_the_leaving_atom": 96}, {"atoms": "Si2–N4", "group": "NH₂", "length_ang": 1.699, "bond_order": 0.89, "charge": -1.01, "hydrogen_bonds_accepted": 0, "angle_from_the_leaving_atom": 125}, {"atoms": "Si2–O12", "group": "OH", "length_ang": 1.805, "bond_order": 0.5, "charge": -0.79, "hydrogen_bonds_accepted": 1, "angle_from_the_leaving_atom": 95}], "other_changing_bonds": [{"atoms": "F8–H32", "length_ang": 1.395, "bond_order": 0.22}, {"atoms": "O10–H27", "length_ang": 1.182, "bond_order": 0.45}, {"atoms": "O10–H32", "length_ang": 1.051, "bond_order": 0.61}, {"atoms": "O12–H27", "length_ang": 1.242, "bond_order": 0.39}]}, {"point": "intermediate 2", "what": "an adduct", "molecules": "Si₃H₁₅N₄O⁺ + HF + 3 H₂O", "free_energy_at_25_C_kJ_per_mol": {"ωB97M-V": -89.8, "PBE0-D3(BJ)": -91.9, "r²SCAN-D4": -91.4, "LC-ωPBE-D3(BJ)": -94.7, "CCSD(T)": -92.2, "ωB97M-V in C-PCM": -92.4}, "energy_without_thermal_terms_by_ωB97M-V_kJ_per_mol": -169.2, "centre": "Si2", "centre's_charge": 1.75, "centre's_neighbours": [{"atoms": "Si2–N5", "group": "N(Si)(Si), which leaves", "length_ang": 1.748, "bond_order": 0.7, "charge": -1.34, "hydrogen_bonds_accepted": 0}, {"atoms": "Si2–N1", "group": "NH₂", "length_ang": 1.775, "bond_order": 0.7, "charge": -0.93, "hydrogen_bonds_accepted": 1, "angle_from_the_leaving_atom": 119}, {"atoms": "Si2–N3", "group": "NH₃", "length_ang": 1.957, "bond_order": 0.47, "charge": -0.77, "hydrogen_bonds_accepted": 0, "angle_from_the_leaving_atom": 94}, {"atoms": "Si2–N4", "group": "NH₃", "length_ang": 1.987, "bond_order": 0.43, "charge": -0.76, "hydrogen_bonds_accepted": 0, "angle_from_the_leaving_atom": 92}, {"atoms": "Si2–O12", "group": "OH", "length_ang": 1.643, "bond_order": 0.79, "charge": -0.9, "hydrogen_bonds_accepted": 0, "angle_from_the_leaving_atom": 117}]}, {"point": "saddle 3", "what": "Between the two ends of its descents, H30 moves from F8 to N1.", "unstable_mode_per_cm": "289i", "that_mode_mostly_changes": ["N1–H30", "F8–H30"], "free_energy_at_25_C_kJ_per_mol": {"ωB97M-V": -87.4, "PBE0-D3(BJ)": -91.2, "r²SCAN-D4": -91.9, "LC-ωPBE-D3(BJ)": -94.2, "CCSD(T)": -88.2, "ωB97M-V in C-PCM": -89.4}, "energy_without_thermal_terms_by_ωB97M-V_kJ_per_mol": -166.1, "note": "By ωB97M-V, with the thermal terms, it lies under a neighbouring minimum, and so is no barrier from that side.", "centre": "Si2", "centre's_charge": 1.75, "centre's_neighbours": [{"atoms": "Si2–N5", "group": "N(Si)(Si), which leaves", "length_ang": 1.742, "bond_order": 0.71, "charge": -1.34, "hydrogen_bonds_accepted": 0}, {"atoms": "Si2–N1", "group": "NH₂", "length_ang": 1.793, "bond_order": 0.67, "charge": -0.89, "hydrogen_bonds_accepted": 1, "angle_from_the_leaving_atom": 120}, {"atoms": "Si2–N3", "group": "NH₃", "length_ang": 1.954, "bond_order": 0.47, "charge": -0.77, "hydrogen_bonds_accepted": 0, "angle_from_the_leaving_atom": 94}, {"atoms": "Si2–N4", "group": "NH₃", "length_ang": 1.986, "bond_order": 0.43, "charge": -0.76, "hydrogen_bonds_accepted": 0, "angle_from_the_leaving_atom": 93}, {"atoms": "Si2–O12", "group": "OH", "length_ang": 1.641, "bond_order": 0.79, "charge": -0.9, "hydrogen_bonds_accepted": 0, "angle_from_the_leaving_atom": 117}], "other_changing_bonds": [{"atoms": "N1–H30", "length_ang": 1.307, "bond_order": 0.41}, {"atoms": "F8–H30", "length_ang": 1.136, "bond_order": 0.41}]}, {"point": "intermediate 3", "what": "an adduct", "molecules": "Si₃H₁₆N₄O²⁺ + F⁻ + 3 H₂O", "free_energy_at_25_C_kJ_per_mol": {"ωB97M-V": -83.8, "PBE0-D3(BJ)": -87.3, "r²SCAN-D4": -89.2, "LC-ωPBE-D3(BJ)": -92.1, "CCSD(T)": -84.6, "ωB97M-V in C-PCM": -86.0}, "energy_without_thermal_terms_by_ωB97M-V_kJ_per_mol": -174.1, "centre": "Si2", "centre's_charge": 1.76, "centre's_neighbours": [{"atoms": "Si2–N5", "group": "N(Si)(Si), which leaves", "length_ang": 1.73, "bond_order": 0.74, "charge": -1.34, "hydrogen_bonds_accepted": 0}, {"atoms": "Si2–N1", "group": "NH₃", "length_ang": 1.85, "bond_order": 0.59, "charge": -0.8, "hydrogen_bonds_accepted": 0, "angle_from_the_leaving_atom": 117}, {"atoms": "Si2–N3", "group": "NH₃", "length_ang": 1.97, "bond_order": 0.46, "charge": -0.77, "hydrogen_bonds_accepted": 0, "angle_from_the_leaving_atom": 94}, {"atoms": "Si2–N4", "group": "NH₃", "length_ang": 1.944, "bond_order": 0.47, "charge": -0.77, "hydrogen_bonds_accepted": 0, "angle_from_the_leaving_atom": 95}, {"atoms": "Si2–O12", "group": "OH", "length_ang": 1.634, "bond_order": 0.81, "charge": -0.9, "hydrogen_bonds_accepted": 0, "angle_from_the_leaving_atom": 119}]}, {"point": "saddle 4", "what": "Between the two ends of its descents, Si2–F8 forms.", "unstable_mode_per_cm": "111i", "that_mode_mostly_changes": ["Si2–F8"], "free_energy_at_25_C_kJ_per_mol": {"ωB97M-V": -59.0, "PBE0-D3(BJ)": -55.4, "r²SCAN-D4": -58.5, "LC-ωPBE-D3(BJ)": -64.6, "CCSD(T)": -57.8, "ωB97M-V in C-PCM": -60.0}, "energy_without_thermal_terms_by_ωB97M-V_kJ_per_mol": -147.3, "centre": "Si2", "centre's_charge": 1.75, "centre's_neighbours": [{"atoms": "Si2–N5", "group": "N(Si)(Si), which leaves", "length_ang": 1.729, "bond_order": 0.76, "charge": -1.33, "hydrogen_bonds_accepted": 0}, {"atoms": "Si2–N1", "group": "NH₃", "length_ang": 1.935, "bond_order": 0.49, "charge": -0.77, "hydrogen_bonds_accepted": 0, "angle_from_the_leaving_atom": 100}, {"atoms": "Si2–N3", "group": "NH₃", "length_ang": 1.941, "bond_order": 0.48, "charge": -0.76, "hydrogen_bonds_accepted": 0, "angle_from_the_leaving_atom": 99}, {"atoms": "Si2–N4", "group": "NH₃", "length_ang": 1.89, "bond_order": 0.56, "charge": -0.77, "hydrogen_bonds_accepted": 0, "angle_from_the_leaving_atom": 107}, {"atoms": "Si2–F8", "group": "F", "length_ang": 2.739, "bond_order": 0.08, "charge": -0.7, "hydrogen_bonds_accepted": 2, "angle_from_the_leaving_atom": 169}, {"atoms": "Si2–O12", "group": "OH", "length_ang": 1.667, "bond_order": 0.72, "charge": -0.91, "hydrogen_bonds_accepted": 0, "angle_from_the_leaving_atom": 106}]}, {"point": "intermediate 4", "what": "an adduct", "molecules": "Si₃H₁₆N₄OF⁺ + 3 H₂O", "free_energy_at_25_C_kJ_per_mol": {"ωB97M-V": -162.5, "PBE0-D3(BJ)": -151.3, "r²SCAN-D4": -159.3, "LC-ωPBE-D3(BJ)": -161.9, "CCSD(T)": -164.9, "ωB97M-V in C-PCM": -169.4}, "energy_without_thermal_terms_by_ωB97M-V_kJ_per_mol": -258.1, "centre": "Si2", "centre's_charge": 1.77, "centre's_neighbours": [{"atoms": "Si2–N5", "group": "N(Si)(Si), which leaves", "length_ang": 1.809, "bond_order": 0.63, "charge": -1.32, "hydrogen_bonds_accepted": 0}, {"atoms": "Si2–N1", "group": "NH₃", "length_ang": 1.997, "bond_order": 0.45, "charge": -0.75, "hydrogen_bonds_accepted": 0, "angle_from_the_leaving_atom": 175}, {"atoms": "Si2–N3", "group": "NH₃", "length_ang": 1.953, "bond_order": 0.46, "charge": -0.75, "hydrogen_bonds_accepted": 0, "angle_from_the_leaving_atom": 92}, {"atoms": "Si2–N4", "group": "NH₃", "length_ang": 1.957, "bond_order": 0.46, "charge": -0.75, "hydrogen_bonds_accepted": 0, "angle_from_the_leaving_atom": 94}, {"atoms": "Si2–F8", "group": "F", "length_ang": 1.708, "bond_order": 0.49, "charge": -0.62, "hydrogen_bonds_accepted": 0, "angle_from_the_leaving_atom": 91}, {"atoms": "Si2–O12", "group": "OH", "length_ang": 1.718, "bond_order": 0.6, "charge": -0.89, "hydrogen_bonds_accepted": 1, "angle_from_the_leaving_atom": 94}]}, {"point": "saddle 5", "what": "Between the two ends of its descents, H14 moves from N1 to O10 and H28 moves from O10 to N5.", "unstable_mode_per_cm": "899i", "that_mode_mostly_changes": ["O10–H14", "N1–H14"], "free_energy_at_25_C_kJ_per_mol": {"ωB97M-V": -77.7, "PBE0-D3(BJ)": -75.4, "r²SCAN-D4": -84.2, "LC-ωPBE-D3(BJ)": -87.0, "CCSD(T)": -75.5, "ωB97M-V in C-PCM": -76.6}, "energy_without_thermal_terms_by_ωB97M-V_kJ_per_mol": -163.0, "centre": "Si2", "centre's_charge": 1.76, "centre's_neighbours": [{"atoms": "Si2–N5", "group": "NH(Si)(Si), which leaves", "length_ang": 1.981, "bond_order": 0.46, "charge": -1.09, "hydrogen_bonds_accepted": 0}, {"atoms": "Si2–N1", "group": "NH₃", "length_ang": 1.854, "bond_order": 0.58, "charge": -0.86, "hydrogen_bonds_accepted": 0, "angle_from_the_leaving_atom": 90}, {"atoms": "Si2–N3", "group": "NH₃", "length_ang": 1.955, "bond_order": 0.49, "charge": -0.76, "hydrogen_bonds_accepted": 0, "angle_from_the_leaving_atom": 90}, {"atoms": "Si2–N4", "group": "NH₃", "length_ang": 1.956, "bond_order": 0.47, "charge": -0.76, "hydrogen_bonds_accepted": 0, "angle_from_the_leaving_atom": 176}, {"atoms": "Si2–F8", "group": "F", "length_ang": 1.696, "bond_order": 0.51, "charge": -0.62, "hydrogen_bonds_accepted": 0, "angle_from_the_leaving_atom": 89}, {"atoms": "Si2–O12", "group": "OH", "length_ang": 1.721, "bond_order": 0.6, "charge": -0.87, "hydrogen_bonds_accepted": 1, "angle_from_the_leaving_atom": 91}], "other_changing_bonds": [{"atoms": "N1–H14", "length_ang": 1.236, "bond_order": 0.49}, {"atoms": "O10–H14", "length_ang": 1.281, "bond_order": 0.38}]}, {"point": "intermediate 5", "what": "an adduct", "molecules": "Si₃H₁₆N₄OF⁺ + 3 H₂O", "free_energy_at_25_C_kJ_per_mol": {"ωB97M-V": -98.0, "PBE0-D3(BJ)": -87.5, "r²SCAN-D4": -93.2, "LC-ωPBE-D3(BJ)": -100.5, "CCSD(T)": -98.0, "ωB97M-V in C-PCM": -99.5}, "energy_without_thermal_terms_by_ωB97M-V_kJ_per_mol": -189.7, "centre": "Si2", "centre's_charge": 1.76, "centre's_neighbours": [{"atoms": "Si2–N5", "group": "NH(Si)(Si), which leaves", "length_ang": 2.006, "bond_order": 0.43, "charge": -1.08, "hydrogen_bonds_accepted": 0}, {"atoms": "Si2–N1", "group": "NH₂", "length_ang": 1.792, "bond_order": 0.68, "charge": -1.0, "hydrogen_bonds_accepted": 1, "angle_from_the_leaving_atom": 93}, {"atoms": "Si2–N3", "group": "NH₃", "length_ang": 1.968, "bond_order": 0.47, "charge": -0.75, "hydrogen_bonds_accepted": 0, "angle_from_the_leaving_atom": 89}, {"atoms": "Si2–N4", "group": "NH₃", "length_ang": 1.972, "bond_order": 0.45, "charge": -0.75, "hydrogen_bonds_accepted": 0, "angle_from_the_leaving_atom": 172}, {"atoms": "Si2–F8", "group": "F", "length_ang": 1.716, "bond_order": 0.48, "charge": -0.62, "hydrogen_bonds_accepted": 0, "angle_from_the_leaving_atom": 87}, {"atoms": "Si2–O12", "group": "OH", "length_ang": 1.725, "bond_order": 0.6, "charge": -0.87, "hydrogen_bonds_accepted": 1, "angle_from_the_leaving_atom": 91}]}, {"point": "saddle 6", "what": "Between the two ends of its descents, Si2–N5 breaks.", "unstable_mode_per_cm": "116i", "that_mode_mostly_changes": ["Si2–N5"], "free_energy_at_25_C_kJ_per_mol": {"ωB97M-V": -90.6, "PBE0-D3(BJ)": -77.6, "r²SCAN-D4": -84.5, "LC-ωPBE-D3(BJ)": -85.9, "CCSD(T)": -90.3, "ωB97M-V in C-PCM": -96.4}, "energy_without_thermal_terms_by_ωB97M-V_kJ_per_mol": -176.0, "centre": "Si2", "centre's_charge": 1.79, "centre's_neighbours": [{"atoms": "Si2–N5", "group": "NH(Si)(Si), which leaves", "length_ang": 2.469, "bond_order": 0.2, "charge": -1.13, "hydrogen_bonds_accepted": 0}, {"atoms": "Si2–N1", "group": "NH₂", "length_ang": 1.773, "bond_order": 0.72, "charge": -0.99, "hydrogen_bonds_accepted": 1, "angle_from_the_leaving_atom": 85}, {"atoms": "Si2–N3", "group": "NH₃", "length_ang": 1.933, "bond_order": 0.49, "charge": -0.77, "hydrogen_bonds_accepted": 0, "angle_from_the_leaving_atom": 88}, {"atoms": "Si2–N4", "group": "NH₃", "length_ang": 1.903, "bond_order": 0.5, "charge": -0.76, "hydrogen_bonds_accepted": 0, "angle_from_the_leaving_atom": 178}, {"atoms": "Si2–F8", "group": "F", "length_ang": 1.692, "bond_order": 0.52, "charge": -0.62, "hydrogen_bonds_accepted": 0, "angle_from_the_leaving_atom": 88}, {"atoms": "Si2–O12", "group": "OH", "length_ang": 1.701, "bond_order": 0.66, "charge": -0.91, "hydrogen_bonds_accepted": 0, "angle_from_the_leaving_atom": 82}]}, {"point": "the products' complex", "molecules": "SiH₁₁N₃O₂F⁺ + Si₂H₇N + 2 H₂O", "free_energy_at_25_C_kJ_per_mol": {"ωB97M-V": -190.9, "PBE0-D3(BJ)": -179.5, "r²SCAN-D4": -190.4, "LC-ωPBE-D3(BJ)": -188.5, "CCSD(T)": -195.5, "ωB97M-V in C-PCM": -198.2}, "energy_without_thermal_terms_by_ωB97M-V_kJ_per_mol": -277.3, "centre": "Si2", "centre's_charge": 1.82, "centre's_neighbours": [{"atoms": "Si2–N5", "group": "NH(Si)(Si), which leaves", "length_ang": 3.87, "bond_order": 0, "charge": -1.17, "hydrogen_bonds_accepted": 1}, {"atoms": "Si2–N1", "group": "NH₃", "length_ang": 1.957, "bond_order": 0.45, "charge": -0.75, "hydrogen_bonds_accepted": 0}, {"atoms": "Si2–N3", "group": "NH₃", "length_ang": 1.964, "bond_order": 0.45, "charge": -0.76, "hydrogen_bonds_accepted": 0}, {"atoms": "Si2–N4", "group": "NH₃", "length_ang": 1.932, "bond_order": 0.47, "charge": -0.77, "hydrogen_bonds_accepted": 0}, {"atoms": "Si2–F8", "group": "F", "length_ang": 1.703, "bond_order": 0.51, "charge": -0.63, "hydrogen_bonds_accepted": 0}, {"atoms": "Si2–O9", "group": "OH", "length_ang": 1.729, "bond_order": 0.6, "charge": -0.9, "hydrogen_bonds_accepted": 1}, {"atoms": "Si2–O12", "group": "OH", "length_ang": 1.725, "bond_order": 0.62, "charge": -0.95, "hydrogen_bonds_accepted": 0}]}], "another_path": {"mechanism": "associative: the centre takes a new group, and the bond breaks afterwards", "points": ["the reactants' complex", "saddle 1", "intermediate 1", "saddle 2", "intermediate 2", "saddle 3", "intermediate 3", "saddle 4", "intermediate 4", {"point": "saddle 7", "what": "Between the two ends of its descents, H28 moves from O9 to N5 and H30 moves from O10 to O9.", "unstable_mode_per_cm": "889i", "that_mode_mostly_changes": ["O10–H30", "O9–H30"], "free_energy_at_25_C_kJ_per_mol": {"ωB97M-V": -76.9, "PBE0-D3(BJ)": -76.4, "r²SCAN-D4": -87.1, "LC-ωPBE-D3(BJ)": -85.1, "CCSD(T)": -73.1, "ωB97M-V in C-PCM": -80.6}, "energy_without_thermal_terms_by_ωB97M-V_kJ_per_mol": -163.4, "note": "By ωB97M-V, with the thermal terms, it lies under a neighbouring minimum, and so is no barrier from that side.", "centre": "Si2", "centre's_charge": 1.76, "centre's_neighbours": [{"atoms": "Si2–N5", "group": "NH(Si)(Si), which leaves", "length_ang": 1.954, "bond_order": 0.49, "charge": -1.11, "hydrogen_bonds_accepted": 0}, {"atoms": "Si2–N1", "group": "NH₃", "length_ang": 1.916, "bond_order": 0.51, "charge": -0.77, "hydrogen_bonds_accepted": 0, "angle_from_the_leaving_atom": 92}, {"atoms": "Si2–N3", "group": "NH₃", "length_ang": 1.939, "bond_order": 0.5, "charge": -0.77, "hydrogen_bonds_accepted": 0, "angle_from_the_leaving_atom": 89}, {"atoms": "Si2–N4", "group": "NH₃", "length_ang": 1.96, "bond_order": 0.47, "charge": -0.76, "hydrogen_bonds_accepted": 0, "angle_from_the_leaving_atom": 175}, {"atoms": "Si2–F8", "group": "F", "length_ang": 1.692, "bond_order": 0.51, "charge": -0.61, "hydrogen_bonds_accepted": 0, "angle_from_the_leaving_atom": 90}, {"atoms": "Si2–O12", "group": "OH", "length_ang": 1.705, "bond_order": 0.64, "charge": -0.92, "hydrogen_bonds_accepted": 0, "angle_from_the_leaving_atom": 93}], "other_changing_bonds": [{"atoms": "N5–H28", "length_ang": 1.082, "bond_order": 0.69}, {"atoms": "O9–H30", "length_ang": 1.206, "bond_order": 0.44}, {"atoms": "O10–H30", "length_ang": 1.215, "bond_order": 0.43}]}, {"point": "intermediate 6", "what": "an adduct", "molecules": "Si₃H₁₇N₄OF²⁺ + OH⁻ + 2 H₂O", "free_energy_at_25_C_kJ_per_mol": {"ωB97M-V": -73.0, "PBE0-D3(BJ)": -70.5, "r²SCAN-D4": -79.6, "LC-ωPBE-D3(BJ)": -79.9, "CCSD(T)": -70.4, "ωB97M-V in C-PCM": -71.7}, "energy_without_thermal_terms_by_ωB97M-V_kJ_per_mol": -171.9, "centre": "Si2", "centre's_charge": 1.76, "centre's_neighbours": [{"atoms": "Si2–N5", "group": "NH(Si)(Si), which leaves", "length_ang": 1.965, "bond_order": 0.47, "charge": -1.1, "hydrogen_bonds_accepted": 0}, {"atoms": "Si2–N1", "group": "NH₃", "length_ang": 1.903, "bond_order": 0.52, "charge": -0.78, "hydrogen_bonds_accepted": 0, "angle_from_the_leaving_atom": 91}, {"atoms": "Si2–N3", "group": "NH₃", "length_ang": 1.945, "bond_order": 0.49, "charge": -0.76, "hydrogen_bonds_accepted": 0, "angle_from_the_leaving_atom": 89}, {"atoms": "Si2–N4", "group": "NH₃", "length_ang": 1.954, "bond_order": 0.47, "charge": -0.76, "hydrogen_bonds_accepted": 0, "angle_from_the_leaving_atom": 175}, {"atoms": "Si2–F8", "group": "F", "length_ang": 1.691, "bond_order": 0.51, "charge": -0.61, "hydrogen_bonds_accepted": 0, "angle_from_the_leaving_atom": 90}, {"atoms": "Si2–O12", "group": "OH", "length_ang": 1.705, "bond_order": 0.63, "charge": -0.91, "hydrogen_bonds_accepted": 0, "angle_from_the_leaving_atom": 93}], "imaginary_modes_counted_as_real_per_cm": ["37i"]}, {"point": "saddle 8", "what": "Between the two ends of its descents, H14 moves from N1 to O10.", "unstable_mode_per_cm": "965i", "that_mode_mostly_changes": ["O10–H14", "N1–H14"], "free_energy_at_25_C_kJ_per_mol": {"ωB97M-V": -78.1, "PBE0-D3(BJ)": -74.5, "r²SCAN-D4": -84.3, "LC-ωPBE-D3(BJ)": -85.9, "CCSD(T)": -75.3, "ωB97M-V in C-PCM": -73.4}, "energy_without_thermal_terms_by_ωB97M-V_kJ_per_mol": -166.8, "note": "By ωB97M-V, with the thermal terms, it lies under a neighbouring minimum, and so is no barrier from that side.", "centre": "Si2", "centre's_charge": 1.76, "centre's_neighbours": [{"atoms": "Si2–N5", "group": "NH(Si)(Si), which leaves", "length_ang": 2.004, "bond_order": 0.44, "charge": -1.07, "hydrogen_bonds_accepted": 0}, {"atoms": "Si2–N1", "group": "NH₃", "length_ang": 1.861, "bond_order": 0.59, "charge": -0.87, "hydrogen_bonds_accepted": 0, "angle_from_the_leaving_atom": 89}, {"atoms": "Si2–N3", "group": "NH₃", "length_ang": 1.928, "bond_order": 0.49, "charge": -0.77, "hydrogen_bonds_accepted": 0, "angle_from_the_leaving_atom": 92}, {"atoms": "Si2–N4", "group": "NH₃", "length_ang": 1.959, "bond_order": 0.47, "charge": -0.76, "hydrogen_bonds_accepted": 0, "angle_from_the_leaving_atom": 179}, {"atoms": "Si2–F8", "group": "F", "length_ang": 1.697, "bond_order": 0.5, "charge": -0.61, "hydrogen_bonds_accepted": 0, "angle_from_the_leaving_atom": 89}, {"atoms": "Si2–O12", "group": "OH", "length_ang": 1.718, "bond_order": 0.62, "charge": -0.92, "hydrogen_bonds_accepted": 0, "angle_from_the_leaving_atom": 89}], "other_changing_bonds": [{"atoms": "N1–H14", "length_ang": 1.267, "bond_order": 0.46}, {"atoms": "O10–H14", "length_ang": 1.249, "bond_order": 0.4}]}, "intermediate 5", "saddle 6", "the products' complex"]}, "net_reaction": {"about": "That bond's reaction with the neutral reagent, between separate molecules in the continuum with no explicit water, each at 1 mol/L but for water, which is pure. Against eight measured equilibria, ωB97M-V's net reactions are 28 kJ/mol (109%) too favourable for the four in which HF replaces a borate's OH, and 6 (47%) off on average for the rest. Against the NBS tables (Wagman et al., J. Phys. Chem. Ref. Data 11, Suppl. 2, 1982), ωB97M-V in SMD hydrates a lone HF 14 kJ/mol (43%) too weakly, and a water 4 kJ/mol (16%) too strongly, which by itself makes the side with HF too high.", "smiles": "F + N[Si](N)(N)N([SiH3])[SiH3] >> N[Si](N)(N)F + [SiH3]N[SiH3]", "free_energy_at_25_C_kJ_per_mol": {"ωB97M-V": -86.0, "PBE0-D3(BJ)": -80.4, "r²SCAN-D4": -90.2, "LC-ωPBE-D3(BJ)": -79.3, "CCSD(T)": -84.6, "ωB97M-V in C-PCM": -86.5}, "energy_without_thermal_terms_by_ωB97M-V_kJ_per_mol": -65.7}, "other_saddles_or_held_points": {"about": "These are the structures' own B3LYP-D4 energies, with no thermal terms, above the reactants' complex. None is on the paths above.", "list": [{"between": ["the products' complex", "a side reaction's product"], "is_a_saddle": true, "energy_kJ_per_mol": -28.2, "changing_bonds_ang": ["Si–N 2.59", "Si–O 2.90"]}, {"between": ["intermediate 4", "an adduct"], "is_a_saddle": true, "energy_kJ_per_mol": -18.1, "changing_bonds_ang": ["N–H 1.07", "O–H 1.15", "O–H 1.28", "O–H 1.53", "O–H 1.03"]}]}, "starts_in_the_search": 10097, "series": ["Si–N(SiH₃)₂, with NH₂ or OH on the centre, in which what changes is the number of OH groups on the centre", "Si–N(SiH₃)₂, with NH₂ or F on the centre, in which what changes is the number of F groups on the centre", "Si(NH₂)₃ bound to N, in which what changes is the group that leaves", "Si(NH₂)₃ bound to SiH₃ through a bridge, in which what changes is the bridge", "Si(NH₂)₃–N(SiH₃)₂ with each etchant"], "structures_ang": {"the separate cluster": ["N 1.807 -1.118 0.863", "Si 0.476 -0.040 0.820", "N 1.180 1.517 1.002", "N -0.638 -0.689 1.956", "N -0.447 0.081 -0.665", "Si -1.771 -1.019 -0.920", "Si 0.114 1.170 -1.901", "H 1.645 -2.122 0.871", "H 2.655 -0.896 0.346", "H 0.599 2.352 0.958", "H 1.931 1.647 1.678", "H -1.552 -0.261 2.090", "H -0.289 -1.055 2.839", "H -2.937 -0.713 -0.053", "H -2.219 -0.906 -2.331", "H -1.373 -2.428 -0.673", "H -0.627 0.890 -3.157", "H -0.118 2.595 -1.552", "H 1.563 0.993 -2.170"], "the reactants' complex": ["N -0.042 -2.167 1.763", "Si 0.314 -0.774 0.906", "N -0.969 0.500 1.002", "N 0.198 -1.210 -0.834", "N 1.815 -0.120 1.328", "Si 2.288 1.577 1.287", "Si 3.100 -1.263 1.756", "F -2.227 -1.507 -1.683", "O -0.930 2.209 -1.202", "O -2.726 0.851 -2.659", "O 1.191 0.936 -2.354", "O -3.349 -0.881 0.573", "H -0.678 -2.878 1.406", "H 0.058 -2.221 2.775", "H -1.924 0.049 0.915", "H -0.970 1.004 1.898", "H -0.814 -1.363 -1.194", "H 0.716 -2.074 -1.040", "H 2.994 1.905 2.546", "H 3.192 1.834 0.142", "H 1.069 2.402 1.155", "H 3.126 -2.379 0.783", "H 2.910 -1.791 3.125", "H 4.366 -0.497 1.687", "H 0.544 1.578 -1.977", "H -1.141 3.152 -1.131", "H -1.636 1.801 -1.777", "H -0.928 1.227 0.237", "H -2.526 0.850 -3.607", "H -2.545 -0.080 -2.348", "H 2.068 1.277 -2.121", "H -3.046 -1.173 -0.331", "H -4.119 -0.313 0.418", "H 0.621 -0.462 -1.442"], "saddle 1": ["N 1.270 0.068 -0.116", "Si -0.529 -0.007 -0.045", "N -0.823 -0.617 -1.732", "N -1.207 -1.190 0.923", "N -1.198 1.525 0.202", "Si -2.897 1.586 0.695", "Si -0.392 3.079 0.027", "F 2.084 -2.368 0.079", "O 1.654 -2.187 2.662", "O 0.326 -3.148 -1.664", "O 1.207 1.050 -2.869", "O 0.910 0.472 2.725", "H 1.678 -0.937 -0.074", "H 1.648 0.565 0.701", "H -1.817 -0.627 -1.991", "H -0.315 -0.031 -2.424", "H 1.771 0.681 -3.567", "H -1.265 -2.162 0.623", "H -3.323 2.993 0.505", "H -3.057 1.207 2.117", "H -3.705 0.689 -0.161", "H -0.609 3.879 1.255", "H -0.945 3.817 -1.133", "H 1.053 2.844 -0.176", "H -0.453 -1.604 -1.837", "H 2.479 -2.392 3.126", "H 1.154 -0.482 2.813", "H 1.855 -2.319 1.697", "H 1.092 1.984 -3.106", "H 1.060 -2.950 -1.016", "H 1.614 0.520 -0.982", "H 0.768 -3.423 -2.481", "H 0.133 0.591 3.290", "H -1.220 -1.106 1.937"], "intermediate 1": ["N 1.559 0.047 -0.078", "Si -0.274 -0.189 -0.277", "N 0.074 -0.519 -2.169", "N -1.071 -1.680 -0.184", "N -1.136 1.295 -0.504", "Si -2.874 1.248 -0.308", "Si -0.424 2.819 -0.955", "F 2.412 -2.338 0.569", "O 1.702 -2.922 -1.897", "O 1.001 -1.988 2.698", "O -0.021 2.176 2.809", "O -0.372 -0.101 1.586", "H 1.991 -0.899 0.190", "H 1.797 0.693 0.684", "H -0.801 -0.678 -2.679", "H 0.550 0.243 -2.662", "H 0.815 2.602 2.559", "H -1.210 -2.311 -0.967", "H -3.346 2.652 -0.398", "H -3.263 0.681 1.004", "H -3.525 0.454 -1.379", "H 1.013 2.594 -1.241", "H -0.551 3.823 0.130", "H -1.078 3.369 -2.169", "H 0.660 -1.371 -2.285", "H 2.020 -2.782 -0.965", "H 0.119 -0.832 2.105", "H 2.506 -3.004 -2.430", "H -0.706 2.822 2.572", "H 0.473 -2.774 2.907", "H 2.064 0.375 -0.908", "H 1.575 -2.242 1.915", "H -0.232 0.789 2.043", "H -1.446 -2.051 0.683"], "saddle 2": ["N 1.487 0.110 -0.093", "Si -0.369 -0.121 -0.293", "N -0.018 -0.073 -2.243", "N -1.125 -1.622 -0.544", "N -1.186 1.412 -0.227", "Si -2.591 1.550 0.808", "Si -0.690 2.870 -1.039", "F 2.273 -2.466 0.304", "O 1.036 1.633 2.467", "O 0.692 -2.440 2.158", "O 1.755 -2.445 -2.318", "O -0.443 -0.411 1.487", "H 1.929 -0.829 0.074", "H 1.684 0.686 0.740", "H -0.886 -0.128 -2.786", "H 0.498 0.735 -2.605", "H 1.294 -3.256 -2.582", "H -1.308 -2.044 -1.447", "H -3.429 2.645 0.254", "H -2.243 1.908 2.205", "H -3.371 0.292 0.807", "H 0.735 2.737 -1.434", "H -0.840 4.025 -0.122", "H -1.489 3.137 -2.262", "H 0.552 -0.908 -2.484", "H 0.635 2.517 2.459", "H 0.086 -1.465 1.875", "H 1.486 1.566 3.324", "H 1.942 -2.560 -1.353", "H 0.096 -3.206 2.132", "H 1.988 0.541 -0.876", "H 1.387 -2.549 1.378", "H -0.041 0.319 2.017", "H -1.527 -2.157 0.220"], "intermediate 2": ["N 0.459 -1.449 -1.524", "Si 0.235 0.106 -0.696", "N 0.249 -0.861 1.005", "N 0.078 0.945 -2.490", "N 1.639 1.065 -0.290", "Si 1.399 2.693 0.285", "Si 3.232 0.401 -0.529", "F -1.765 -2.534 -1.771", "O -2.261 -2.565 0.925", "O -0.753 0.772 3.297", "O -2.850 -0.022 1.660", "O -1.239 0.766 -0.394", "H 0.847 -1.419 -2.469", "H -0.553 1.697 3.090", "H 0.092 -0.228 1.808", "H 1.138 -1.337 1.185", "H 0.927 0.869 -3.060", "H -0.122 1.946 -2.406", "H 0.559 3.464 -0.667", "H 0.719 2.717 1.604", "H 2.720 3.351 0.410", "H 4.233 1.278 0.120", "H 3.559 0.274 -1.973", "H 3.302 -0.959 0.066", "H -0.488 -1.581 1.071", "H -2.220 -2.668 -0.050", "H -2.616 -3.399 1.269", "H -1.599 0.587 2.833", "H -3.779 0.244 1.593", "H -0.821 -2.068 -1.691", "H 0.977 -2.166 -1.011", "H -2.818 -0.990 1.459", "H -1.790 0.517 0.388", "H -0.689 0.552 -3.047"], "saddle 3": ["N 0.410 -1.481 -1.537", "Si 0.218 0.091 -0.697", "N 0.243 -0.884 0.996", "N 0.045 0.925 -2.492", "N 1.622 1.046 -0.305", "Si 1.400 2.701 0.206", "Si 3.245 0.429 -0.459", "F -1.779 -2.554 -1.696", "O -2.275 -2.558 0.936", "O -0.698 0.804 3.255", "O -2.842 -0.021 1.688", "O -1.254 0.748 -0.385", "H 0.783 -1.441 -2.490", "H -0.509 1.729 3.033", "H 0.109 -0.244 1.798", "H 1.123 -1.380 1.168", "H 0.890 0.846 -3.067", "H -0.151 1.927 -2.408", "H 0.522 3.430 -0.744", "H 0.792 2.790 1.556", "H 2.735 3.346 0.231", "H 4.094 0.950 0.638", "H 3.866 0.811 -1.753", "H 3.191 -1.052 -0.383", "H -0.509 -1.589 1.074", "H -2.203 -2.653 -0.043", "H -2.607 -3.404 1.270", "H -1.559 0.614 2.820", "H -3.770 0.252 1.626", "H -0.761 -2.052 -1.646", "H 0.973 -2.176 -1.039", "H -2.817 -0.989 1.487", "H -1.798 0.505 0.404", "H -0.728 0.534 -3.043"], "intermediate 3": ["N 0.692 -1.123 -1.173", "Si 0.300 0.343 -0.114", "N 0.553 -0.872 1.415", "N -0.120 1.288 -1.760", "N 1.613 1.377 0.337", "Si 1.291 2.649 1.496", "Si 3.234 1.248 -0.296", "F -1.559 -2.345 -1.441", "O -1.669 -2.816 1.099", "O -2.530 -0.555 2.326", "O -2.306 -0.280 -2.883", "O -1.207 0.729 0.385", "H 1.039 -0.898 -2.112", "H -3.481 -0.384 2.247", "H 1.503 -1.252 1.478", "H -0.098 -1.679 1.413", "H 0.648 1.366 -2.435", "H -0.407 2.248 -1.544", "H 0.661 2.094 2.718", "H 2.598 3.259 1.840", "H 0.395 3.687 0.931", "H 3.705 2.562 -0.794", "H 3.212 0.275 -1.415", "H 4.184 0.773 0.741", "H 0.393 -0.381 2.301", "H -1.814 -3.753 1.292", "H -1.700 -2.718 0.105", "H -2.391 -1.461 1.957", "H -3.169 0.043 -2.585", "H -0.225 -1.690 -1.317", "H 1.373 -1.778 -0.772", "H -2.130 -1.094 -2.340", "H -1.665 0.292 1.154", "H -0.923 0.842 -2.250"], "saddle 4": ["N 1.858 1.087 -0.269", "Si 0.510 -0.201 0.253", "N -0.818 -1.613 0.147", "N -0.648 0.703 -0.936", "N 0.166 0.374 1.846", "Si 0.675 -0.607 3.208", "Si -0.582 1.898 2.248", "F 1.040 -1.567 -2.062", "O -0.925 -0.704 -3.449", "O 2.758 0.186 -2.873", "O -3.209 0.121 0.246", "O 1.710 -1.346 0.428", "H 2.652 1.004 0.374", "H 1.577 2.073 -0.258", "H -0.652 -2.324 0.866", "H 2.106 -0.544 -2.677", "H -1.619 0.707 -0.566", "H -0.406 1.680 -1.133", "H 2.144 -0.586 3.400", "H 0.028 -0.023 4.409", "H 0.226 -2.011 3.050", "H -1.958 1.710 2.771", "H 0.216 2.607 3.278", "H -0.644 2.731 1.024", "H -1.790 -1.284 0.258", "H -1.678 -1.312 -3.393", "H -0.162 -1.186 -3.025", "H -3.976 0.048 -0.344", "H 1.810 -1.844 -0.408", "H 2.385 0.664 -3.628", "H 2.236 0.895 -1.221", "H -3.552 0.523 1.060", "H -0.747 -2.096 -0.756", "H -0.728 0.235 -1.867"], "intermediate 4": ["N 1.430 -1.056 1.047", "Si -0.267 -0.034 0.791", "N 0.735 1.577 1.256", "N -1.086 -1.763 0.379", "N -1.833 0.867 0.718", "Si -2.783 1.060 2.149", "Si -2.324 1.501 -0.816", "F -0.480 -0.357 2.454", "O 0.569 -2.203 -2.091", "O 3.092 -1.326 -1.531", "O 2.462 1.332 -1.688", "O 0.125 0.249 -0.858", "H 1.263 -2.009 1.383", "H 2.006 -1.144 0.198", "H 0.373 2.375 0.726", "H 0.633 1.816 2.247", "H -1.118 -2.390 1.189", "H -2.057 -1.630 0.080", "H -2.069 1.791 3.231", "H -3.995 1.857 1.826", "H -3.260 -0.229 2.719", "H -3.656 2.145 -0.644", "H -2.500 0.462 -1.865", "H -1.422 2.556 -1.350", "H 1.741 1.544 1.062", "H 0.381 -2.352 -3.029", "H 0.183 -0.545 -1.431", "H 3.967 -1.610 -1.833", "H 3.036 -0.355 -1.704", "H 1.538 -2.025 -2.031", "H 2.029 -0.632 1.762", "H 2.344 1.745 -2.556", "H 1.555 1.046 -1.406", "H -0.612 -2.264 -0.385"], "saddle 5": ["N 1.081 -0.020 -1.226", "Si -0.094 0.981 -0.199", "N -1.521 0.415 -1.409", "N 0.103 2.554 -1.345", "N -0.433 -0.590 0.960", "Si -2.046 -0.642 1.778", "Si 0.934 -0.879 2.124", "F -1.277 1.826 0.676", "O -2.232 -2.417 -1.489", "O 0.349 -2.408 -1.024", "O 3.896 1.569 0.496", "O 1.175 1.520 0.831", "H 1.069 0.220 -2.221", "H 0.817 -1.226 -1.171", "H -2.361 0.985 -1.270", "H -1.830 -0.574 -1.335", "H 0.111 2.379 -2.356", "H -0.639 3.242 -1.176", "H -1.989 0.249 2.952", "H -2.246 -2.042 2.213", "H -3.105 -0.256 0.830", "H 2.203 -0.988 1.387", "H 0.617 -2.192 2.738", "H 0.929 0.146 3.180", "H -1.266 0.530 -2.396", "H -2.722 -2.888 -0.799", "H 4.207 0.737 0.882", "H -0.357 -1.428 0.326", "H 2.920 1.553 0.630", "H -1.266 -2.599 -1.305", "H 2.053 0.097 -0.929", "H 1.023 -3.039 -0.734", "H 0.911 2.156 1.510", "H 0.987 3.027 -1.131"], "intermediate 5": ["N 0.997 0.080 -1.221", "Si -0.128 1.038 -0.207", "N -1.578 0.567 -1.450", "N 0.131 2.689 -1.253", "N -0.648 -0.538 0.919", "Si -2.115 -0.284 1.948", "Si 0.750 -1.191 1.864", "F -1.317 1.922 0.660", "O -1.729 -2.398 -1.054", "O 0.885 -2.638 -1.666", "O 3.814 1.359 0.754", "O 1.096 1.467 0.931", "H 0.912 0.264 -2.222", "H 0.967 -1.659 -1.435", "H -2.447 1.064 -1.233", "H -1.803 -0.440 -1.446", "H 0.185 2.552 -2.268", "H -0.600 3.389 -1.086", "H -1.833 0.721 2.986", "H -2.374 -1.591 2.601", "H -3.257 0.059 1.082", "H 1.994 -1.191 1.082", "H 0.379 -2.590 2.190", "H 0.856 -0.418 3.116", "H -1.356 0.791 -2.426", "H -0.815 -2.697 -1.295", "H 4.044 0.453 1.007", "H -0.930 -1.294 0.262", "H 2.829 1.392 0.824", "H -2.162 -3.153 -0.629", "H 1.977 0.241 -0.988", "H 1.461 -3.104 -1.042", "H 0.798 2.014 1.671", "H 1.017 3.124 -0.978"], "saddle 6": ["N 0.896 -1.085 0.260", "Si -0.275 0.061 0.937", "N -1.330 -0.133 -0.670", "N -1.314 -1.218 1.890", "N 1.030 1.791 -0.247", "Si 2.534 2.080 0.629", "Si 0.007 3.179 -0.641", "F 0.706 0.344 2.287", "O 0.545 0.431 -2.878", "O 0.273 -3.798 0.359", "O -2.206 -2.934 -0.335", "O -1.268 1.394 1.300", "H 1.052 -1.045 -0.747", "H 0.538 -2.830 0.345", "H -2.142 0.490 -0.672", "H -1.691 -1.094 -0.774", "H -2.007 -0.770 2.497", "H -1.824 -1.877 1.277", "H 2.211 2.789 1.885", "H 3.442 2.941 -0.174", "H 3.221 0.798 0.890", "H -0.234 3.970 0.583", "H -1.251 2.730 -1.271", "H 0.716 4.051 -1.617", "H -0.791 0.067 -1.530", "H 0.310 0.962 -3.655", "H -2.926 -3.578 -0.398", "H 1.221 1.281 -1.122", "H -1.378 -3.449 -0.170", "H 1.001 -0.346 -3.236", "H 1.812 -1.053 0.706", "H 0.840 -4.227 -0.299", "H -1.001 1.869 2.099", "H -0.717 -1.792 2.495"], "the products' complex": ["N -1.750 1.207 0.403", "Si -1.351 -0.564 -0.328", "N -0.928 -2.313 -1.116", "N -1.735 -1.446 1.347", "N 1.927 0.891 -1.782", "Si 2.995 -0.362 -2.342", "Si 2.339 2.385 -0.992", "F -1.002 0.177 -1.822", "O 0.277 -0.423 0.236", "O 1.078 0.568 2.604", "O -1.533 0.700 3.349", "O -3.015 -0.795 -0.721", "H -1.886 1.228 1.422", "H -2.595 1.604 -0.016", "H -1.657 -3.016 -0.963", "H -0.046 -2.702 -0.771", "H -1.014 -2.132 1.592", "H -2.630 -1.943 1.321", "H 2.253 -1.646 -2.380", "H 3.542 -0.105 -3.701", "H 4.124 -0.449 -1.386", "H 2.723 3.466 -1.939", "H 3.483 2.118 -0.090", "H 1.164 2.851 -0.213", "H -0.827 -2.221 -2.131", "H 0.815 0.166 1.731", "H 0.884 -0.007 -0.410", "H -1.739 0.600 4.289", "H 1.645 -0.091 3.030", "H 1.031 0.922 -2.281", "H -0.984 1.859 0.207", "H -0.546 0.677 3.274", "H -3.266 -0.411 -1.572", "H -1.778 -0.792 2.150"], "saddle 7": ["N 1.583 0.053 0.137", "Si 0.004 1.100 0.418", "N -0.572 0.624 -1.372", "N 0.875 2.639 -0.429", "N -0.963 -0.448 1.115", "Si -2.765 -0.225 1.152", "Si -0.347 -1.071 2.697", "F -1.389 2.047 0.569", "O -0.871 -2.225 -0.882", "O 1.393 -2.054 -1.690", "O 1.610 0.089 -3.251", "O 0.617 1.514 1.954", "H 2.352 0.611 -0.250", "H 1.509 -0.783 -0.502", "H -0.971 -0.325 -1.438", "H 0.194 0.628 -2.074", "H 1.423 2.443 -1.275", "H 0.181 3.346 -0.696", "H -3.122 0.743 2.204", "H -3.318 -1.554 1.501", "H -3.230 0.171 -0.188", "H 1.118 -1.224 2.653", "H -0.966 -2.407 2.859", "H -0.798 -0.185 3.785", "H -1.291 1.270 -1.710", "H -1.226 -3.118 -0.777", "H 2.450 0.530 -3.058", "H -0.867 -1.260 0.406", "H 1.647 -0.774 -2.750", "H 0.261 -2.256 -1.296", "H 1.945 -0.296 1.029", "H 1.953 -2.827 -1.535", "H 0.068 2.128 2.462", "H 1.512 3.096 0.231"], "intermediate 6": ["N 1.580 -0.039 0.189", "Si 0.047 1.059 0.451", "N -0.553 0.588 -1.338", "N 0.955 2.556 -0.415", "N -0.971 -0.461 1.170", "Si -2.777 -0.265 1.085", "Si -0.445 -0.942 2.842", "F -1.326 2.034 0.602", "O -0.499 -2.693 -0.442", "O 1.464 -1.814 -1.856", "O 1.686 0.425 -3.142", "O 0.664 1.471 1.986", "H 2.417 0.524 0.006", "H 1.544 -0.765 -0.603", "H -1.331 1.187 -1.632", "H -0.881 -0.377 -1.442", "H 1.574 3.033 0.249", "H 1.531 2.318 -1.232", "H -3.198 0.689 2.126", "H -3.336 -1.605 1.372", "H -3.157 0.154 -0.275", "H -0.881 0.072 3.816", "H 1.006 -1.195 2.849", "H -1.159 -2.213 3.108", "H 0.190 0.684 -2.062", "H -1.237 -2.925 -1.025", "H 1.459 0.322 -4.077", "H -0.781 -1.317 0.571", "H 1.673 -0.514 -2.748", "H 0.275 -2.416 -1.058", "H 1.810 -0.558 1.042", "H 2.229 -2.407 -1.855", "H 0.151 2.132 2.472", "H 0.281 3.260 -0.736"], "saddle 8": ["N 1.856 0.288 -0.205", "Si 0.386 1.413 -0.003", "N -0.152 0.925 -1.789", "N 1.388 2.923 -0.748", "N -0.629 -0.116 0.803", "Si -2.426 0.013 0.578", "Si -0.174 -0.421 2.539", "F 0.908 1.861 1.548", "O -0.536 -1.871 -2.282", "O 1.250 -2.149 -0.329", "O -0.544 -3.926 0.721", "O -1.036 2.371 0.093", "H 2.392 0.468 -1.058", "H 1.597 -0.951 -0.262", "H -0.969 1.466 -2.089", "H -0.390 -0.081 -1.933", "H 0.759 3.626 -1.150", "H 1.908 3.397 -0.002", "H -2.968 0.954 1.573", "H -2.937 -1.350 0.865", "H -2.750 0.362 -0.815", "H -0.683 0.691 3.359", "H 1.282 -0.614 2.634", "H -0.875 -1.669 2.915", "H 0.581 1.115 -2.481", "H -1.347 -2.301 -1.974", "H -1.336 -3.407 0.921", "H -0.339 -0.979 0.318", "H 0.107 -3.265 0.367", "H 0.155 -2.091 -1.592", "H 2.521 0.410 0.563", "H 2.044 -2.667 -0.525", "H -1.118 2.880 0.911", "H 2.077 2.694 -1.473"]}, "run_times": ["search by a learned potential (OrbMol-v2) plus a model of solvation (34 atoms): 964 s on 32 vCPUs (AMD EPYC).", "convergence of saddles, with the descents to their ends, by B3LYP-D4 in C-PCM water, in PySCF, 11 runs (34 atoms): 616 to 1,827 s each on 16 vCPUs (AMD EPYC, Intel Xeon).", "relaxation of the lowest candidates by B3LYP-D4 in C-PCM water, in PySCF, 9 runs (34 atoms): 142 to 851 s each on 16 vCPUs (AMD EPYC, Intel Xeon).", "vibrations by B3LYP-D4 in C-PCM water, in PySCF, 17 runs (34 atoms): 691 to 1,504 s each on 32 vCPUs (AMD EPYC, Intel Xeon).", "def2-TZVPD single points in PySCF, in four functionals in SMD water, and in ωB97M-V also in C-PCM and a vacuum, 18 runs (34 atoms): 544 to 951 s each on 8 vCPUs (AMD EPYC, Intel Xeon).", "search by a learned potential (OrbMol-v2) plus a model of solvation, 4 runs (11 to 19 atoms): 122 to 392 s each on 16 vCPUs (AMD EPYC, Intel Xeon).", "relaxation of the lowest candidates by B3LYP-D4 in C-PCM water, in PySCF (19 atoms): 196 s on 8 vCPUs (AMD EPYC).", "vibrations by B3LYP-D4 in C-PCM water, in PySCF (19 atoms): 234 s on 16 vCPUs (AMD EPYC).", "relaxation of the lowest candidates by B3LYP-D4 in C-PCM water, in PySCF, 8 runs (2 to 15 atoms): 12 to 165 s each on 4 vCPUs (AMD EPYC, Intel Xeon).", "vibrations by B3LYP-D4 in C-PCM water, in PySCF, 4 runs (2 to 15 atoms): 7 to 311 s each on 4 vCPUs (AMD EPYC).", "search by a learned potential (OrbMol-v2) plus a model of solvation, 2 runs (2 to 10 atoms): 11 to 133 s each on 4 vCPUs (AMD EPYC).", "def2-TZVPD single points in PySCF, in four functionals in SMD water, and in ωB97M-V also in C-PCM and a vacuum, 5 runs (2 to 19 atoms): 11 to 182 s each on 4 vCPUs (AMD EPYC)."]}